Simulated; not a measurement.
{"step": "HI* + Cl* → HCl* + I*", "face": "Rh(111)", "about": "Part of a network of reactions for the thermal atomic layer deposition of Rh on itself. The slab was cut from the crystal at rev-vdW-DF2's lattice (a = 3.811 Å), and is 6.6 Å thick, with its lowest 50% of atoms held. In rev-vdW-DF2's tests of this slab with Cl, CO and an adatom, a finer k-mesh than the energies' moved an energy of adsorption by up to 0.01 eV (0.6%), a wider cell (where the site was the same) by 0.04 eV (2.1%), and more held layers by 0.06 eV (3.0%), where the percentages are of those energies' mean size. The clean slab has no moment in rev-vdW-DF2, but r²SCAN+rVV10 has a magnetic state that is 3 meV an atom lower, which isn't used.", "method": "Plane-wave PAW DFT in our DFT code. rev-vdW-DF2 made the structures and vibrations, from starts that learned potentials proposed, and r²SCAN+rVV10, optB88-vdW and RPBE are single points on those structures. optB88-vdW is close kin to rev-vdW-DF2, so their agreement shows little, and RPBE has no dispersion, so it binds large fragments too weakly. A star marks what is adsorbed. Each fragment is alone in its cell on a clean face, where a film that grows is crowded and rough. Energies are electronic, with no zero-point energy unless they say so. The slab is Rh64, with its lowest 32 atoms held, in a cell of 1.01 nm² by 22.5 Å, with a dipole correction. Its k-mesh is 2×2 shifted for structures and 3×3 shifted for energies, which are extrapolated from a Gaussian smearing of 0.2 eV. Each energy had a search for lower electronic states. rev-vdW-DF2's also tested for a magnet, and the other methods have spin only where it found one. Wavenumbers are with the slab held still, so by the reduced mass the stretch of a bond to one of its atoms is too low, by up to about half where that atom is much the lighter. Reactants and products are each at their lowest found, and apart, from runs that aren't among those timed here. Atoms count as bonded within 1.22 times the sum of their covalent radii plus 0.1 Å, and hollows of different stacking aren't told apart.", "search": "The learned potential PET-MAD began 18 scans and 40 guesses with the bonds half made, and refined the lowest, which it also tried at 24 other places. Another learned potential climbed from 32 copies of the lowest tops. DFT tried 4 of the lowest paths, and a lower one may exist. Moves between sites and conformers are taken to be faster than the step. One calculator jumped between all these structures, which is the likely cause of any warning on its trajectory's energy.", "known_errors": ["Against 15 barriers of small molecules on Ru, Rh, Ir and NiAl, derived from measurements (three are those of functionals that match molecular beams, one of them RPBE), the mean absolute error was 0.41 eV (46% of the mean size) in rev-vdW-DF2, 0.50 (55%) in r²SCAN+rVV10, 0.35 (39%) in optB88-vdW and 0.16 (18%) in RPBE. On average rev-vdW-DF2 put the 7 from the gas 0.56 eV (77%) too low, the 5 splittings on the surface 0.29 eV (31%) too low and the 3 recombinations 0.28 eV (22%) too high. In rev-vdW-DF2, 29 differences between them of over 0.2 eV (0.87 on average) were 58% off, and 86% had the right sign. So rev-vdW-DF2 missed our pass mark (0.2 eV and 25%, with differences under 50% off and 85% right in sign). RPBE met it. Trends between faces are barely tested. No measured case had a halogen, a precursor or a large ligand, or was on Mo or a silicide.", "A random 162 steps were searched again on PET-MAD alone, about three times as hard and from another seed. In rev-vdW-DF2 its top was over 0.1 eV lower (about 14% of a typical barrier) in 24, and that much higher in 11. Only 10 of the lower ones were converged saddles that lead to the products, and those were at most 0.5 eV lower.", "As a test of the program alone, VASP made r²SCAN+rVV10 single points on the same structures for 1099 steps of smaller fragments without spin. Its barriers differed from our DFT code's by a mean 0.004 eV (0.6% of their mean size), and by at most 0.03."], "outcome": "The top is a saddle that was converged on DFT's forces, with a negative curvature along its mode. DFT relaxations from its two sides gave the structures before and after it. Those could stop at 0.05 eV/Å, so either may be a shelf and no true minimum.", "top_above_the_reactants_eV": {"rev-vdW-DF2": 0.05, "r²SCAN+rVV10": 0.03, "optB88-vdW": 0.09, "RPBE": 0.17, "range": "0.14 eV, of values near zero (0.06 eV without RPBE)"}, "reaction_energy_eV": {"rev-vdW-DF2": -0.51, "r²SCAN+rVV10": -0.53, "optB88-vdW": -0.49, "RPBE": -0.55, "range": "0.06 eV, 12% of their mean size (0.04 eV without RPBE)", "signs": "agree"}, "rates": {"about": "By transition-state theory, at kT/h over the highest in free energy of the top and the two sides, with no tunnelling, diffusion or count of equivalent paths. Where two fragments meet, a constant is per site, and is to be multiplied by both coverages. The adsorbate's atoms vibrate harmonically on a rigid slab, with imaginary modes and those under 50 cm⁻¹ raised to that, which understates the entropy of what is loosely bound.", "°C": [200, 300, 400], "forward": {"rev-vdW-DF2_zero_point_change_to_the_top_eV": -0.06, "rev-vdW-DF2_prefactor_over_the_top_at_300_°C_per_s": "1.4e+12", "log10_rate_constant_per_s": {"rev-vdW-DF2": [12.2, 12.2, 12.2], "r²SCAN+rVV10": [12.4, 12.4, 12.3], "optB88-vdW": [11.8, 11.9, 11.9], "RPBE": [11.0, 11.2, 11.3], "range": [1.4, 1.2, 1.0], "range_without_RPBE": [0.6, 0.5, 0.4]}}, "backward": {"rev-vdW-DF2_zero_point_change_to_the_top_eV": -0.08, "rev-vdW-DF2_prefactor_over_the_top_at_300_°C_per_s": "2.9e+11", "log10_rate_constant_per_s": {"rev-vdW-DF2": [6.4, 7.3, 7.9], "r²SCAN+rVV10": [6.3, 7.2, 7.8], "optB88-vdW": [6.1, 7.0, 7.7], "RPBE": [4.7, 5.9, 6.7], "range": [1.7, 1.4, 1.2], "range_without_RPBE": [0.3, 0.3, 0.2]}}}, "in_rev-vdW-DF2": {"apart": {"HI*": "I to 1 Rh", "Cl*": "Cl to 3 Rh", "HCl*": "Cl to 1 Rh", "I*": "I to 3 Rh"}, "along_the_path": {"before": {"eV_against_the_top_on_the_structures_mesh": -0.1, "parting_I1–H2_Å": 1.7, "forming_H2–Cl3_Å": 2.68, "bonded": "I to 3 Rh; Cl to 3 Rh"}, "top": {"eV_against_the_top_on_the_structures_mesh": 0.0, "parting_I1–H2_Å": 1.83, "forming_H2–Cl3_Å": 1.76, "bonded": "I to 3 Rh; Cl to 3 Rh"}, "after": {"eV_against_the_top_on_the_structures_mesh": -0.51, "parting_I1–H2_Å": 2.75, "forming_H2–Cl3_Å": 1.32, "bonded": "I to 3 Rh; Cl to 1 Rh"}}, "at_the_top": {"bonds_to_the_slab_Å": {"I1–Rh(s)": [2.71, 2.71, 3.12], "Cl3–Rh(s)": [2.51, 2.52, 2.74]}, "own_bonds_Å": {"I1–H2": 1.83}, "bader_charge_e": -0.19, "bader_charges_e": {"I1": 0.08, "H2": 0.13, "Cl3": -0.4}, "work_function_eV": {"clean": 5.43, "with_it": 4.86}, "d_band_centre_of_the_bonded_atoms_when_clean_eV": -1.77, "largest_move_of_a_slab_atom_Å": 0.07, "wavenumbers_cm-1": "297i 39 52 84 100 180 334 542 868", "structure_Å": "I1 0.00 0.00 2.36; H2 1.79 0.28 2.60; Cl3 3.46 0.46 2.05; Rh(s) -1.78 -1.02 0.01; Rh(s) 0.92 -1.04 0.03; Rh(s) -0.42 1.36 0.06; Rh(s) 5.04 1.36 0.00; Rh(s) 3.65 -1.03 0.04; Rh(s) 2.31 1.37 0.00"}}, "run_times": ["a search for a fragment's poses with the learned potential PET-MAD (66 atoms): 242 s on 16 vCPUs (AMD EPYC).", "a search for a step's saddles with the learned potential PET-MAD (67 atoms): 1,351 s on 16 vCPUs (AMD EPYC).", "rev-vdW-DF2 search for a saddle and its ends in our DFT code, with the learned potential PET-MAD choosing the steps, 2 runs (67 atoms): 634 to 1,077 s each on 16 vCPUs (AMD EPYC).", "rev-vdW-DF2 relaxation of a slab in our DFT code (64 atoms): 27 s on 16 vCPUs (AMD EPYC).", "rev-vdW-DF2 single point on a slab in our DFT code, with a search for lower electronic states, 3 runs (64 to 67 atoms): 21 to 362 s each on 16 vCPUs (AMD EPYC).", "r²SCAN+rVV10 single point on a slab in our DFT code, with a search for lower electronic states, 2 runs (64 to 67 atoms): 103 to 198 s each on 16 vCPUs (AMD EPYC).", "optB88-vdW single point on a slab in our DFT code, with a search for lower electronic states, 2 runs (64 to 67 atoms): 43 to 77 s each on 16 vCPUs (AMD EPYC).", "RPBE single point on a slab in our DFT code, with a search for lower electronic states, 2 runs (64 to 67 atoms): 26 to 50 s each on 16 vCPUs (AMD EPYC).", "searches for saddles and their ends with a learned potential, and not DFT (67 atoms): 14 s on one shared H100.", "rev-vdW-DF2 force constants of an adsorbate by finite differences in our DFT code (67 atoms): 281 s on 16 vCPUs (AMD EPYC)."]}